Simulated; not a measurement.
{"formula": "CuO", "space_group": "P4_2/mmc", "property": "lattice thermal conductivity", "of": {"temperature_K": 600}, "method": {"name": "the phonons' Boltzmann equation by relaxation times, with three-phonon and isotope scattering but none by spins, and wave-like tunnelling between branches, on forces from r²SCAN", "program": "The DFT code and phono3py 4.13, with our own scripts for the force constants", "known_error": "In our tests near 300 K, some in PBEsol, crystals that were too anharmonic for this method or had imaginary modes came out at 0.3 to 4 times the measured value."}, "notes": ["The remaining notes are on the crystal's structure and ground state.", "A real form can lie above another if it is made at high pressure or temperature. DFT can also misrank two forms, as r²SCAN puts rutile above anatase, and hcp Co above bcc.", "r²SCAN binds monovalent Cu in oxides too weakly against divalent Cu and the metal, by about 0.1 eV for each Cu atom in our test against measurement. So it makes Cu₂O unstable against CuO and Cu, though the real one is stable.", "r²SCAN can choose the wrong magnetic order, or give one to a crystal that really has none."], "caution": "Some of these results are doubtful; see the notes after them.", "values": {"conductivity_W_per_m_K": null}, "structure": {"cell": {"a": 2.894, "c": 5.141}, "sites": [["Cu", "2c", 0, 0.5, 0], ["O", "2e", 0, 0, 0.25]], "relaxed_in": "r²SCAN", "starting_structure": "a measured one from the Crystallography Open Database"}, "ground_state": {"method": "r²SCAN", "program": "dft", "energy_above_hull_meV_per_atom": 9, "magnetic_order": "antiferromagnetic"}, "notes_on_the_results": {"notes": ["The conductivity isn't settled, since the fitted force constants give imaginary phonons, among them one of 6i cm⁻¹ at Z (in the Brillouin zone of P4_2/mmc), with 67% of its kinetic energy on Cu and 33% on O, which may be the fit's error or a real instability.", "With the imaginary modes simply left out, phono3py gives 13 W/(m K) at 600 K, as a mean over directions, with principal values from 6.6 to 16. That is by relaxation times and tunnelling, and without four-phonon scattering. It may be far off, and counts as no value. In our test in DFT, five real crystals with modes of up to 110i cm⁻¹ came out at 0.3 to 1.9 times their measured conductivities.", "Heat that the spins carry is left out, and so is their scattering of phonons.", "A separate calculation of its harmonic spectrum, by frozen waves, found no imaginary mode at its own wavevectors.", "The remaining notes are on the crystal's structure and ground state.", "Its volume ends 6% larger than in the measured structure from which it began, which is beyond the usual error.", "The crystal's relaxation began in space group C2/c with 4 atoms in the primitive cell, and ended within 0.03 Å of the higher symmetry of space group P4_2/mmc.", "The crystal lies 9 meV per atom above another structure of this formula, one from the Materials Project in space group C2/c. That structure was calculated in its measured magnetic order, which our search of orders doesn't reach.", "Without a U, the gap in r²SCAN of a compound with moments on an open d shell can be several times too narrow."]}, "run_times": {"this_property": ["Drawing of randomly displaced supercells: 1 s on 4 vCPUs (AMD EPYC).", "r²SCAN single point, 54 runs (spin-polarised): from 25 s (32 atoms, 18 k-points) to 5.7 min (40 atoms, 48 k-points) on 16 vCPUs, summing to 65 min.", "r²SCAN single point, 20 runs (spin-polarised): from 50 s (24 atoms, 18 k-points) to 2.6 min (32 atoms, 12 k-points) on 4 vCPUs, summing to 33 min.", "PBEsol+U single point, 5 runs (8 atoms, spin-polarised): from 3 s (60 k-points, light settings) to 26 s (480 k-points) on 4 vCPUs (AMD EPYC), summing to 48 s.", "PBEsol+U search for the lowest filling of the orbitals, 2 runs (8 atoms, 32 k-points, spin-polarised, light settings): 2 to 3 s each on 4 vCPUs (AMD EPYC).", "PBEsol+U relaxation, 2 runs (8 atoms, spin-polarised): 14 s (480 k-points, 2 steps) and 26 s (200 k-points, 8 steps) on 16 vCPUs (AMD EPYC).", "PBEsol+U single point with band energies (8 atoms, 480 k-points, bands at 350 k-points, spin-polarised): 27 s on 16 vCPUs (Intel Xeon).", "PBEsol+U single point with band energies (8 atoms, 480 k-points, bands at 34 k-points, spin-polarised): 30 s on 4 vCPUs (AMD EPYC).", "PBEsol+U DFPT permittivity and Born charges with their ground state (8 atoms, 243 k-points, 400-point k-mesh for the field's response in a reduced basis, spin-polarised): 1.8 min on 16 vCPUs (AMD EPYC).", "phono3py, harmonic phonons, after a fit of force constants to given forces (4 atoms, 3,971 q-points): 3 s on 16 vCPUs (AMD EPYC).", "phono3py, phonon Boltzmann transport by relaxation times with three-phonon scattering, after a fit of force constants to given forces (4 atoms, 3,971 q-points): 69 s on 16 vCPUs (AMD EPYC).", "Together these used 21 vCPU-hours."]}}